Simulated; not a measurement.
{"material": "amorphous SiO₂/largely crystalline HfO₂ with an oxide layer of 50% La and 50% Sr", "family": "dipole layers between amorphous silica and largely crystalline hafnia", "design": {"dopant": "La", "codopant": "Sr", "share": 50}, "added_cations_1e14_per_cm2": {"La": 3.63, "Sr": 3.63}, "method": "Learned potentials made this structure. NEP89 quenched the two films, and PET-MAD relaxed them, and then, with every mass set to 25 u, melted the middle of the stack at 5000 K, held it at 3200 K for 4.5 ps, cooled it to 1400 K in 9 ps and then to 100 K, and relaxed it. r²SCAN at 500 eV (PAW, Γ point, dipole correction) then relaxed it for up to 12 steps, towards 0.12 eV/Å. Atoms tagged 0 stayed where the potentials put them, and those tagged 2 moved as one body. The undoped stacks' and crystalline oxides' values were calculated beforehand in the DFT code, with the same PAW files. A threshold shift is the vacuum step of a blank, which is the same stack with a layer of HfO₂, less this stack's.", "check_against_measurements": "This method missed its check: for six elements, differences between mean shifts were 0.32 V off, where 0.25 was allowed and predicting no change gives 0.44. That supports a large change's direction, and not its size. The other quantities are unchecked. Measured with Sr alone, in other stacks: the most negative of five caps of unknown dose (Kirsch et al., Applied Physics Letters, 2008), whose shifts were 0.25 to 0.6 V in size (Sivasubramani et al., VLSI Symposium 2007).", "limits": "There is no silicon channel, gate metal or fixed charge, and the layer was put at the interface by hand. The potentials have no explicit long-range electrostatics. PET-MAD's energies favour large dipoles more than r²SCAN's do, so it probably exaggerates differences between layers. The slab's free faces can set its gap. The melt's height is fixed by an assumed volume for each oxide, which the added thickness mostly repeats.", "note": "This is one small glass. Its step scatters from glass to glass by 0.6 to 1.2 V, depending on the layer, so only the mean of many is a prediction. A state's shares are as the DFT code divides it among the atoms, and another division would give other shares.", "zero_of_the_shifts": "The blank only adds HfO₂ to HfO₂, which should shift nothing, yet its vacuum step lies 0.26 ± 0.05 V from that of the stack with no layer, for an unknown cause. So the zero of these shifts is unsure by about that much, and those from the blank were mostly more negative than the measured ones.", "threshold_shift_of_all_cells_V": {"mean": -0.976, "standard_error": 0.083, "cells": 127, "mean_from_the_stack_with_no_layer": -0.716}, "r2SCAN": {"vacuum_step_hafnia_less_silica_eV": 0.116, "slab_gap_eV": 4.001, "highest_filled_state_shares": {"O": 0.96, "Si": 0.0, "Hf": 0.03, "Sr": 0.0, "La": 0.0}, "lowest_empty_state_shares": {"O": 0.69, "Si": 0.21, "Hf": 0.0, "Sr": 0.08, "La": 0.02}, "threshold_shift_V": -1.406, "largest_force_left_eV_per_angstrom": 0.062, "dopants": {"La": {"effective_coordination_number": 5.34, "oxygen_bond_angstrom": 2.457, "share_of_its_oxygens_on_Si": 0.68, "share_of_its_oxygens_on_Hf": 0.47}, "Sr": {"effective_coordination_number": 5.04, "oxygen_bond_angstrom": 2.549, "share_of_its_oxygens_on_Si": 0.61, "share_of_its_oxygens_on_Hf": 0.5}}, "Si_O_Si_bridges": 39, "oxygens_on_one_Si": 18, "O_O_bonds": 0}, "structure_from_the_learned_potentials": {"cell_angstrom": [10.5, 10.5, 29.0], "elements": "O O O Si O Si Si Si Si O O O Si O O Si O O Si O Si O O Si O Si O Si O Si O O O O O Si O O Si O Si O O O O O O Si O O O O O O O Si O Si Si Si Si O Si O O O O O Si O O O O Hf O Hf Hf O O O O O O O O O Hf Hf O O O Hf O Hf O O O O Hf O Hf O O O Hf O Hf Hf O O O O Hf Hf Hf O Hf Hf O Hf O O O Hf Hf Hf O O O Hf O Hf O O O O O O O O Hf O O O Sr O O O Sr O O O Sr O O La O Sr La La O La", "tags": "101001111001011111000011000010001111110101010010000100011110101101010100221221221222211121211122222122112111212212211112111122121221112121111222111111111111111111", "positions_angstrom": [[2.694, 5.053, 10.224], [8.64, 5.703, 7.444], [1.928, 9.68, 8.934], [5.654, 4.928, 6.634], [6.681, 10.021, 8.743], [6.128, 0.988, 8.99], [4.782, 2.776, 13.998], [2.592, 6.282, 11.42], [1.483, 4.738, 9.159], [6.353, 4.644, 8.08], [8.553, 8.902, 7.326], [1.937, 1.793, 12.537], [1.719, 0.686, 8.425], [9.113, 1.188, 16.769], [7.968, 10.48, 11.623], [8.526, 0.957, 10.463], [4.892, 0.832, 10.013], [4.523, 1.153, 13.861], [2.967, 1.622, 5.856], [2.766, 3.223, 5.545], [8.082, 9.222, 8.823], [2.188, 3.916, 7.914], [7.806, 8.233, 10.085], [1.76, 0.663, 11.376], [8.873, 7.211, 5.297], [7.969, 4.474, 8.291], [9.904, 9.843, 5.285], [2.728, 4.519, 6.498], [1.285, 4.886, 15.68], [0.227, 0.651, 5.826], [0.451, 7.987, 6.666], [4.494, 1.259, 5.362], [9.434, 2.179, 10.953], [9.102, 10.422, 9.341], [8.212, 4.438, 9.877], [2.762, 8.368, 9.252], [1.679, 1.432, 9.874], [5.628, 5.938, 15.318], [8.563, 2.838, 5.903], [3.175, 10.233, 11.503], [8.208, 5.837, 5.873], [7.264, 1.811, 9.782], [2.876, 1.287, 7.45], [9.332, 4.428, 12.303], [8.455, 3.114, 7.516], [5.592, 3.574, 5.769], [3.316, 3.381, 14.467], [9.53, 8.482, 6.112], [0.432, 0.506, 7.441], [6.58, 5.996, 5.826], [1.726, 0.815, 5.164], [2.108, 7.562, 10.498], [4.114, 5.325, 6.76], [0.811, 6.047, 8.452], [7.326, 1.817, 5.487], [7.396, 8.932, 11.587], [4.124, 6.428, 11.893], [4.548, 9.906, 10.738], [5.661, 7.075, 16.468], [1.43, 6.865, 7.2], [9.657, 1.326, 15.21], [1.761, 5.754, 6.049], [9.435, 3.813, 10.849], [0.296, 4.064, 9.989], [8.563, 4.352, 5.217], [8.003, 8.055, 12.739], [5.712, 1.647, 7.601], [4.289, 8.751, 9.618], [5.797, 2.002, 6.03], [5.723, 9.234, 11.689], [2.737, 7.598, 7.831], [9.898, 2.016, 5.522], [8.29, 3.127, 22.023], [9.764, 10.126, 23.408], [4.554, 4.916, 19.366], [9.766, 3.126, 23.408], [1.927, 8.376, 22.304], [6.836, 8.367, 20.197], [0.56, 4.874, 23.775], [3.04, 6.626, 22.02], [9.345, 10.327, 14.653], [5.761, 6.628, 21.826], [8.619, 1.377, 23.836], [3.368, 4.876, 23.834], [8.288, 6.629, 22.024], [7.055, 10.489, 18.134], [5.445, 3.074, 19.59], [2.543, 0.79, 14.454], [0.559, 8.377, 23.778], [9.542, 6.13, 18.445], [5.76, 10.126, 21.827], [5.745, 10.077, 19.659], [9.371, 3.497, 18.737], [0.429, 6.823, 19.696], [0.514, 3.125, 21.82], [5.808, 1.376, 23.783], [3.042, 3.126, 22.019], [8.62, 8.378, 23.836], [4.514, 3.125, 23.41], [4.448, 1.305, 19.896], [7.177, 1.377, 22.312], [3.367, 1.377, 23.833], [6.964, 1.442, 20.2], [1.784, 1.359, 20.166], [7.179, 4.877, 22.31], [9.825, 8.577, 19.254], [5.659, 6.588, 19.758], [0.47, 10.07, 19.741], [0.511, 10.125, 21.821], [10.12, 7.589, 15.493], [0.511, 6.627, 21.821], [8.62, 4.879, 23.835], [0.02, 6.076, 16.566], [7.175, 8.378, 22.313], [1.929, 4.874, 22.304], [6.56, 6.54, 17.807], [3.014, 8.384, 18.319], [3.039, 1.246, 18.319], [1.506, 6.883, 17.94], [4.511, 10.126, 23.411], [1.775, 8.346, 20.179], [6.91, 3.144, 18.099], [8.688, 5.09, 16.255], [7.986, 4.886, 18.174], [1.928, 1.377, 22.304], [9.764, 6.627, 23.407], [1.824, 2.946, 18.073], [5.809, 4.876, 23.78], [6.147, 8.507, 15.899], [4.512, 6.625, 23.41], [5.763, 3.125, 21.826], [8.242, 1.635, 18.538], [1.263, 4.925, 20.142], [3.186, 0.936, 16.294], [3.366, 8.376, 23.832], [4.336, 8.084, 19.745], [0.559, 1.377, 23.775], [4.446, 2.676, 17.827], [4.353, 9.978, 18.118], [9.808, 1.191, 19.666], [0.618, 3.056, 19.634], [3.039, 10.126, 22.02], [8.288, 10.127, 22.024], [5.807, 8.376, 23.785], [5.606, 0.64, 16.177], [5.526, 3.546, 12.764], [1.733, 10.024, 18.176], [0.547, 10.185, 11.704], [5.215, 4.602, 10.746], [4.095, 7.161, 17.025], [8.995, 2.632, 14.497], [2.303, 9.383, 14.17], [8.55, 9.027, 16.769], [5.848, 2.955, 15.232], [0.761, 1.635, 15.038], [10.417, 8.728, 13.357], [1.544, 5.94, 12.565], [4.457, 8.023, 13.744], [3.42, 4.403, 16.742], [7.466, 4.351, 14.314], [7.097, 5.004, 20.104], [0.94, 3.787, 13.624]]}, "structure_after_r2SCAN": {"cell_angstrom": [10.5, 10.5, 29.0], "elements": "O O O Si O Si Si Si Si O O O Si O O Si O O Si O Si O O Si O Si O Si O Si O O O O O Si O O Si O Si O O O O O O Si O O O O O O O Si O Si Si Si Si O Si O O O O O Si O O O O Hf O Hf Hf O O O O O O O O O Hf Hf O O O Hf O Hf O O O O Hf O Hf O O O Hf O Hf Hf O O O O Hf Hf Hf O Hf Hf O Hf O O O Hf Hf Hf O O O Hf O Hf O O O O O O O O Hf O O O Sr O O O Sr O O O Sr O O La O Sr La La O La", "tags": "101001111001011111000011000010001111110101010010000100011110101101010100221221221222211121211122222122112111212212211112111122121221112121111222111111111111111111", "positions_angstrom": [[2.68, 5.074, 10.221], [8.64, 5.703, 7.444], [1.937, 9.682, 8.913], [5.654, 4.928, 6.634], [6.681, 10.021, 8.743], [6.146, 0.994, 8.988], [5.036, 2.75, 13.749], [2.615, 6.314, 11.399], [1.486, 4.74, 9.152], [6.353, 4.644, 8.08], [8.553, 8.902, 7.326], [2.086, 1.812, 12.438], [1.719, 0.686, 8.425], [9.462, 1.144, 16.604], [7.941, 10.498, 11.599], [8.539, 0.965, 10.455], [4.926, 0.835, 10.022], [4.763, 1.14, 13.576], [2.967, 1.622, 5.856], [2.766, 3.223, 5.545], [8.082, 9.222, 8.823], [2.188, 3.916, 7.914], [7.823, 8.225, 10.07], [1.811, 0.677, 11.322], [8.873, 7.211, 5.297], [7.969, 4.474, 8.291], [9.904, 9.843, 5.285], [2.728, 4.519, 6.498], [1.658, 4.918, 15.499], [0.227, 0.651, 5.826], [0.451, 7.987, 6.666], [4.494, 1.259, 5.362], [9.433, 2.189, 10.962], [9.106, 10.42, 9.336], [8.231, 4.44, 9.87], [2.792, 8.39, 9.236], [1.702, 1.462, 9.84], [5.942, 5.912, 15.166], [8.563, 2.838, 5.903], [3.187, 10.203, 11.433], [8.208, 5.837, 5.873], [7.297, 1.82, 9.743], [2.876, 1.287, 7.45], [9.43, 4.482, 12.258], [8.455, 3.114, 7.516], [5.592, 3.574, 5.769], [3.587, 3.407, 14.179], [9.53, 8.482, 6.112], [0.432, 0.506, 7.441], [6.58, 5.996, 5.826], [1.726, 0.815, 5.164], [2.14, 7.596, 10.483], [4.114, 5.325, 6.76], [0.811, 6.047, 8.452], [7.326, 1.817, 5.487], [7.434, 8.932, 11.576], [4.152, 6.425, 11.85], [4.59, 9.897, 10.723], [6.024, 7.091, 16.28], [1.43, 6.865, 7.2], [9.969, 1.265, 15.049], [1.761, 5.754, 6.049], [9.462, 3.814, 10.828], [0.306, 4.019, 9.937], [8.563, 4.352, 5.217], [8.08, 8.056, 12.7], [5.712, 1.647, 7.601], [4.325, 8.772, 9.563], [5.797, 2.002, 6.03], [5.753, 9.189, 11.658], [2.737, 7.598, 7.831], [9.898, 2.016, 5.522], [8.727, 3.203, 21.8], [10.201, 10.202, 23.184], [4.988, 4.98, 19.211], [10.202, 3.202, 23.184], [2.363, 8.452, 22.081], [7.266, 8.436, 19.966], [0.996, 4.95, 23.552], [3.476, 6.702, 21.796], [9.628, 10.284, 14.488], [6.197, 6.704, 21.603], [9.055, 1.453, 23.613], [3.804, 4.952, 23.611], [8.725, 6.705, 21.8], [7.407, 10.56, 17.927], [5.855, 3.132, 19.388], [2.822, 0.765, 14.294], [0.996, 8.453, 23.555], [9.935, 6.193, 18.257], [6.196, 10.202, 21.603], [6.125, 10.122, 19.44], [9.785, 3.544, 18.496], [0.844, 6.891, 19.483], [0.95, 3.201, 21.596], [6.245, 1.452, 23.56], [3.479, 3.202, 21.796], [9.056, 8.454, 23.613], [4.95, 3.201, 23.186], [4.855, 1.356, 19.696], [7.614, 1.454, 22.088], [3.803, 1.453, 23.61], [7.379, 1.523, 19.985], [2.205, 1.428, 19.937], [7.615, 4.953, 22.086], [10.238, 8.65, 19.044], [6.082, 6.657, 19.556], [0.878, 10.146, 19.523], [0.947, 10.201, 21.597], [10.457, 7.622, 15.351], [0.948, 6.703, 21.598], [9.057, 4.955, 23.612], [0.414, 6.119, 16.397], [7.612, 8.454, 22.09], [2.366, 4.951, 22.081], [6.954, 6.59, 17.586], [3.401, 8.455, 18.11], [3.442, 1.31, 18.118], [1.887, 6.963, 17.716], [4.947, 10.202, 23.187], [2.199, 8.421, 19.95], [7.31, 3.213, 17.876], [9.091, 5.117, 16.045], [8.4, 4.934, 17.977], [2.364, 1.453, 22.08], [10.201, 6.703, 23.184], [2.215, 2.991, 17.836], [6.245, 4.952, 23.557], [6.501, 8.508, 15.684], [4.948, 6.701, 23.187], [6.2, 3.202, 21.602], [8.635, 1.701, 18.345], [1.672, 4.992, 19.903], [3.577, 1.016, 16.067], [3.803, 8.452, 23.609], [4.766, 8.159, 19.509], [0.996, 1.453, 23.552], [4.84, 2.742, 17.647], [4.731, 10.045, 17.888], [10.216, 1.261, 19.457], [1.031, 3.121, 19.403], [3.475, 10.203, 21.797], [8.724, 10.203, 21.8], [6.244, 8.452, 23.562], [5.98, 0.606, 15.93], [5.821, 3.528, 12.554], [2.122, 10.09, 17.943], [0.576, 10.236, 11.639], [5.253, 4.642, 10.664], [4.455, 7.211, 16.804], [9.309, 2.573, 14.338], [2.563, 9.357, 14.076], [8.886, 9.008, 16.692], [6.059, 2.932, 15.021], [1.065, 1.608, 14.925], [10.611, 8.618, 13.214], [1.546, 6.042, 12.537], [4.6, 7.942, 13.728], [3.851, 4.388, 16.436], [7.739, 4.307, 14.199], [7.542, 5.092, 19.888], [1.106, 3.748, 13.562]]}, "run_times": ["melt and quench of 2 cells with the learned potential PET-MAD, 64 runs (162 atoms): 2,197 to 5,242 s each on 4 vCPUs (AMD EPYC, Intel Xeon).", "r²SCAN relaxation, 128 runs (162 atoms): 117 to 1,333 s each on 16 vCPUs (AMD EPYC, Intel Xeon).", "HSE06 single point, 4 runs (162 atoms): 443 to 691 s each on 16 vCPUs (AMD EPYC)."]}